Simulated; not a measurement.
{"formula": "TmMoO4F", "space_group": "P2_1/c", "property": "band gap under pressure", "method": {"name": "r²SCAN, from cells of slightly less and more volume with the shape and atoms relaxed, at 0 K", "program": "our DFT code", "known_error": "In our tests of r²SCAN on nine mostly stiff crystals without moments, the gap's dE/d ln V was on average 1.0 eV from the measured one and its dE/dP 7 meV per GPa, though a soft crystal's error per GPa can be many times that; none of those tests used our PAW files with 4f in the core."}, "notes": ["With 4f held in the core, the band edges are those of the other electrons, and the real crystal may have a 4f level between them.", "The remaining notes are on the crystal's structure and ground state.", "Tm is calculated as trivalent, with its 4f electrons held in the core, so their moment and levels are left out. Its PAW file is pslibrary's, regenerated with an added f projector that was set by agreement with VASP.", "Tm's empty 4f level may really lie below the conduction band, and narrow the gap.", "The gap in r²SCAN is usually too narrow, unless a real 4f level lies inside it."], "caution": "Some of these results are doubtful; see the notes after them.", "values": {"gap_slope_with_pressure_meV_per_GPa": 4.4, "gap_slope_with_log_volume_eV": -0.44, "least_direct_gap_slope_with_log_volume_eV": -0.36, "hydrostatic_bulk_modulus_GPa": 99.6}, "structure": {"cell": {"a": 5.141, "b": 12.136, "c": 6.556, "beta": 113.25}, "sites": [["Tm", "4e", 0.1389, 0.0503, 0.3009], ["Mo", "4e", 0.4223, 0.1439, 0.8713], ["O", "4e", 0.1897, 0.0648, 0.9628], ["O", "4e", 0.2588, 0.6537, 0.4025], ["O", "4e", 0.3082, 0.2211, 0.2949], ["O", "4e", 0.4985, 0.0689, 0.6623], ["F", "4e", 0.042, 0.5983, 0.9625]], "relaxed_in": "r²SCAN", "starting_structure": "a calculated one from the Materials Project"}, "ground_state": {"method": "r²SCAN", "program": "our DFT code", "energy_above_hull_meV_per_atom": 0, "band_gap_eV": 4.14, "magnetic_order_without_4f_moments": "none"}, "notes_on_the_results": {"notes": ["With 2% less and more volume (steps of 0.02 in ln V), and the shape and atoms relaxed, the pressure changes by +2.06 and −1.92 GPa, which is a bulk modulus of 99.6 GPa. Each 1% of volume changes a by 0.32%, b by 0.34% and c by 0.31%, and the angles too.", "The r²SCAN gap changes by +9 meV when squeezed and by −8 meV when stretched, so dE/d ln V is −0.44 eV and dE/dP is 4.4 meV per GPa.", "The least direct gap changes by +6 meV when squeezed and by −8 meV when stretched, so its dE/d ln V is −0.36 eV and its dE/dP is 3.7 meV per GPa.", "A slope of under 1 eV in the volume is within the method's error, so even its sign is unsure."]}, "run_times": {"this_property": ["Our DFT code, r²SCAN relaxation in a fixed cell, 7 runs (28 atoms, 108 k-points): from 27 s (2 steps) to 62 s (6 steps) on 16 vCPUs (AMD EPYC), summing to 5.8 min.", "Our DFT code, r²SCAN single point with band energies, 3 runs (28 atoms, 24 k-points): from 14 s (bands at 35 k-points) to 18 s (bands at 45 k-points) on 16 vCPUs, summing to 47 s.", "Together these used 1.8 vCPU-hours."]}}